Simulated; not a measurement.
{"formula": "RePO5", "space_group": "C2/c", "property": "Bader charges", "method": {"name": "r²SCAN, with Bader's analysis of the density", "program": "our DFT code", "known_error": "In our tests on over 100 crystals, our DFT code's and VASP's mean charges of an element differed by 0.01 e in the median, and by about 0.3 e at most, in perchlorates, where our DFT code's match a calculation with all the electrons."}, "notes": ["Sites are numbered by element in the order of the structure's list, and are given only where an element's atoms differ by 0.05 e or more.", "A Bader charge is not an oxidation state: in a salt it's usually smaller, and in an alloy it also counts how the atoms share the space.", "Our own script averages the atoms' charges, and gives any maximum of the density on a bond between two like atoms of a non-metal or metalloid to those atoms.", "The values leave out spin–orbit coupling.", "The remaining notes are on the crystal's structure and ground state.", "The magnetic orders were compared without spin–orbit coupling, which is strong on Re, and can change which is lowest.", "r²SCAN can choose the wrong magnetic order, or give one to a crystal that really has none."], "caution": "The crystal's structure or ground state is in some doubt; see the notes after the results.", "structure": {"cell": {"a": 12.215, "b": 12.767, "c": 5.254, "beta": 90.1}, "sites": [["Re", "8f", 0.1489, 0.0971, 0.2526], ["P", "8f", 0.1187, 0.2718, 0.7712], ["O", "4e", 0, 0.0794, 0.25], ["O", "4e", 0, 0.6767, 0.25], ["O", "8f", 0.1299, 0.2291, 0.0397], ["O", "8f", 0.1294, 0.1903, 0.5671], ["O", "8f", 0.1679, 0.0142, 0.9729], ["O", "8f", 0.1931, 0.3661, 0.7315]], "relaxed_in": "r²SCAN", "starting_structure": "a calculated one from the Materials Project"}, "values": {"mean_charges_e": {"Re": 2.7, "P": 3.91, "O": -1.32}, "charges_of_unlike_sites_e": {"O1": -0.95, "O2": -1.59, "O3": -1.46, "O4": -1.49, "O5": -0.95, "O6": -1.43}, "mean_basin_volumes_Å3": {"Re": 10.3, "P": 2.8, "O": 14.9}}, "ground_state": {"method": "r²SCAN", "program": "our DFT code", "energy_above_hull_meV_per_atom": 0, "magnetic_order": "antiferromagnetic"}, "notes_on_the_results": {"notes": ["The basins leave out 14% of the cell, where the density is under 0.001 electrons per bohr³.", "The remaining notes are on the crystal's structure and ground state.", "Without a U, the gap in r²SCAN of a compound with moments on an open d shell can be several times too narrow.", "Spin–orbit coupling takes the ground state's largest spin moment from 0.31 to 0.19 μB."]}, "run_times": {"this_property": ["Our DFT code, r²SCAN single point with Bader charges (28 atoms, 216 k-points, spin-polarised): 4.9 min on 16 vCPUs (AMD EPYC)."]}}